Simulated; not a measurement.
{"formula": "NaHf2VF11", "space_group": "C2/m", "property": "Bader charges", "method": {"name": "r²SCAN+U (U = 1 eV on V), with Bader's analysis of the density", "program": "our DFT code", "known_error": "In our tests on over 100 crystals, our DFT code's and VASP's mean charges of an element differed by 0.01 e in the median, and by about 0.3 e at most, in perchlorates, where our DFT code's match a calculation with all the electrons."}, "notes": ["A Bader charge is not an oxidation state: in a salt it's usually smaller, and in an alloy it also counts how the atoms share the space.", "Our own script averages the atoms' charges, and gives any maximum of the density on a bond between two like atoms of a non-metal or metalloid to those atoms.", "The values leave out spin–orbit coupling.", "The remaining notes are on the crystal's structure and ground state.", "In our tests on five chlorides and bromides, the gap in r²SCAN with a U was up to 1.5 eV too narrow. We have tested no fluoride, whose gap may be several eV too narrow.", "r²SCAN+U can choose the wrong magnetic order, or give one to a crystal that really has none."], "values": {"mean_charges_e": {"Na": 0.92, "Hf": 2.93, "V": 1.67, "F": -0.77}, "mean_basin_volumes_Å3": {"Na": 8.4, "Hf": 9.4, "V": 10.6, "F": 15.7}}, "structure": {"cell": {"a": 9.158, "b": 6.755, "c": 7.754, "beta": 116.2}, "sites": [["Na", "2a", 0, 0, 0], ["Hf", "4i", 0.4967, 0, 0.7664], ["V", "2c", 0, 0, 0.5], ["F", "2d", 0, 0.5, 0.5], ["F", "4g", 0, 0.3303, 0], ["F", "4i", 0.2523, 0, 0.649], ["F", "4i", 0.2661, 0, 0.1072], ["F", "8j", 0.0127, 0.2078, 0.3072]], "relaxed_in": "r²SCAN+U (U = 1 eV on V)", "starting_structure": "a measured one from the Crystallography Open Database"}, "ground_state": {"method": "r²SCAN+U", "program": "our DFT code", "energy_above_hull_meV_per_atom": 0, "magnetic_order": "antiferromagnetic"}, "run_times": {"this_property": ["Our DFT code, r²SCAN+U single point with Bader charges (30 atoms, 96 k-points, spin-polarised): 44 s on 16 vCPUs (AMD EPYC)."]}}